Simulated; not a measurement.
{"material": "amorphous SiO₂/largely crystalline HfO₂ with an oxide layer of 50% Po and 50% Zr", "family": "dipole layers between amorphous silica and largely crystalline hafnia", "design": {"dopant": "Zr", "codopant": "Po", "share": 50}, "added_cations_1e14_per_cm2": {"Po": 3.63, "Zr": 3.63}, "method": "Learned potentials made this structure. NEP89 quenched the two films, and PET-MAD relaxed them, and then, with every mass set to 25 u, melted the middle of the stack at 5000 K, held it at 3200 K for 4.5 ps, cooled it to 1400 K in 9 ps and then to 100 K, and relaxed it. r²SCAN at 500 eV (PAW, Γ point, dipole correction) then relaxed it for up to 12 steps, towards 0.12 eV/Å. Atoms tagged 0 stayed where the potentials put them, and those tagged 2 moved as one body. The undoped stacks' and crystalline oxides' values were calculated beforehand in the DFT code, with the same PAW files. A threshold shift is the vacuum step of a blank, which is the same stack with a layer of HfO₂, less this stack's.", "check_against_measurements": "This method missed its check: for six elements, differences between mean shifts were 0.32 V off, where 0.25 was allowed and predicting no change gives 0.44. That supports a large change's direction, and not its size. The other quantities are unchecked. No measured shift was compared for Po. No measured shift was compared for Zr.", "limits": "There is no silicon channel, gate metal or fixed charge, and the layer was put at the interface by hand. The potentials have no explicit long-range electrostatics. PET-MAD's energies favour large dipoles more than r²SCAN's do, so it probably exaggerates differences between layers. The slab's free faces can set its gap. The melt's height is fixed by an assumed volume for each oxide, which the added thickness mostly repeats.", "note": "This is one small glass. Its step scatters from glass to glass by 0.6 to 1.2 V, depending on the layer, so only the mean of many is a prediction. A state's shares are as the DFT code divides it among the atoms, and another division would give other shares.", "zero_of_the_shifts": "The blank only adds HfO₂ to HfO₂, which should shift nothing, yet its vacuum step lies 0.26 ± 0.05 V from that of the stack with no layer, for an unknown cause. So the zero of these shifts is unsure by about that much, and those from the blank were mostly more negative than the measured ones.", "threshold_shift_of_all_cells_V": {"mean": -0.656, "standard_error": 0.065, "cells": 125, "mean_from_the_stack_with_no_layer": -0.385}, "r2SCAN": {"vacuum_step_hafnia_less_silica_eV": -0.687, "slab_gap_eV": 3.161, "highest_filled_state_shares": {"Si": 0.0, "O": 0.95, "Hf": 0.05, "Po": 0.0, "Zr": 0.0}, "lowest_empty_state_shares": {"Si": 0.0, "O": 0.45, "Hf": 0.05, "Po": 0.44, "Zr": 0.05}, "threshold_shift_V": -0.165, "largest_force_left_eV_per_angstrom": 0.107, "dopants": {"Po": {"effective_coordination_number": 3.6, "oxygen_bond_angstrom": 2.048, "share_of_its_oxygens_on_Si": 0.0, "share_of_its_oxygens_on_Hf": 0.64}, "Zr": {"effective_coordination_number": 5.16, "oxygen_bond_angstrom": 2.081, "share_of_its_oxygens_on_Si": 0.26, "share_of_its_oxygens_on_Hf": 0.58}}, "Si_O_Si_bridges": 45, "oxygens_on_one_Si": 6, "O_O_bonds": 0}, "structure_from_the_learned_potentials": {"cell_angstrom": [10.5, 10.5, 29.0], "elements": "Si O Si O O O O O O Si O O O O Si Si O Si O Si O O O O Si O Si Si O O Si O O Si Si Si O O O Si O Si O O O Si Si Si Si O O O O O O O O O O O Si Si O O Si O O Si O O O O O O O Hf Hf O O Hf O O O Hf O O Hf O Hf O O Hf O Hf O O Hf Hf O O Hf O O Hf O O O O Hf Hf Hf O O O O O Hf O Hf O O O O O O O O Hf Hf O O O Hf Hf Hf O O O O O O Hf Hf O Po Zr O Zr O O Zr O O Po O O O O O O O Zr Po Po O O O O", "tags": "000101000011010100011110011110011111011001010010000110010001110111100011112121111121212121212111112212112121222211122122222112111221221212221222111111111111111111111111", "positions_angstrom": [[9.522, 5.212, 6.239], [1.116, 10.161, 7.449], [8.882, 2.516, 6.232], [1.644, 9.886, 11.53], [2.77, 6.05, 5.406], [6.938, 1.149, 12.73], [8.828, 3.955, 5.455], [6.67, 3.954, 8.805], [2.35, 8.626, 5.524], [1.227, 9.735, 5.86], [0.244, 7.829, 12.242], [9.297, 5.656, 12.294], [7.623, 1.512, 5.965], [4.513, 8.373, 9.829], [9.323, 7.994, 6.178], [3.336, 4.454, 9.001], [2.025, 3.406, 5.144], [4.542, 7.228, 8.689], [2.175, 1.933, 7.195], [2.721, 0.522, 11.103], [8.418, 1.15, 10.369], [0.161, 1.29, 8.974], [2.433, 2.019, 11.656], [5.944, 7.46, 7.871], [6.15, 8.318, 6.491], [9.968, 2.45, 15.858], [9.335, 7.166, 11.775], [10.176, 8.052, 9.245], [2.759, 0.624, 9.469], [8.635, 5.38, 7.606], [1.447, 2.0, 5.737], [6.478, 9.934, 10.727], [6.032, 2.144, 10.681], [6.82, 8.147, 13.27], [9.266, 4.158, 11.658], [1.855, 3.582, 11.537], [1.71, 0.561, 5.017], [4.228, 3.143, 9.21], [5.51, 7.975, 12.223], [3.375, 7.465, 5.975], [9.518, 6.581, 5.396], [7.012, 0.911, 11.151], [7.717, 8.217, 6.071], [4.228, 5.785, 9.375], [3.365, 7.484, 7.6], [2.111, 4.739, 6.12], [1.554, 8.246, 11.363], [8.258, 4.146, 8.582], [6.875, 0.624, 7.131], [3.033, 4.495, 7.416], [9.944, 7.774, 7.685], [10.192, 5.126, 15.923], [0.25, 3.487, 11.787], [5.924, 9.937, 6.583], [8.842, 2.826, 7.83], [9.728, 9.521, 9.687], [4.935, 7.755, 5.519], [0.576, 4.932, 6.618], [10.242, 9.147, 5.49], [1.212, 7.879, 9.792], [9.237, 0.442, 9.149], [5.746, 2.696, 9.188], [5.98, 1.523, 8.123], [9.244, 7.085, 10.154], [5.111, 9.143, 11.107], [8.897, 4.226, 10.066], [8.175, 8.102, 12.388], [1.67, 0.915, 8.347], [10.326, 1.927, 5.86], [8.086, 10.448, 7.976], [2.092, 4.199, 10.008], [4.125, 10.352, 11.602], [5.388, 5.073, 16.439], [2.994, 5.946, 18.355], [1.449, 4.613, 23.979], [1.324, 10.062, 18.581], [8.454, 6.058, 22.449], [10.036, 3.827, 18.207], [8.199, 0.073, 16.105], [10.288, 7.443, 19.857], [2.58, 4.579, 12.569], [1.575, 3.477, 19.525], [6.697, 2.222, 21.973], [10.237, 2.451, 19.814], [1.442, 2.17, 23.916], [6.86, 6.938, 14.318], [3.198, 3.465, 23.555], [2.317, 3.679, 16.498], [6.699, 3.472, 23.559], [5.026, 1.288, 20.221], [4.952, 9.864, 23.976], [3.182, 2.132, 19.831], [10.196, 7.465, 21.958], [1.422, 4.714, 17.889], [8.376, 6.835, 20.194], [6.914, 9.434, 18.771], [3.704, 2.246, 16.521], [3.115, 7.486, 19.786], [6.702, 10.192, 22.162], [8.455, 9.87, 23.973], [7.029, 2.593, 19.9], [3.202, 4.936, 22.163], [5.398, 1.107, 17.199], [6.492, 7.664, 19.815], [10.198, 10.191, 22.152], [4.055, 3.266, 18.402], [3.197, 2.215, 21.968], [1.392, 6.246, 20.358], [4.952, 0.807, 22.453], [10.202, 8.719, 23.541], [1.45, 0.804, 22.441], [10.191, 2.219, 21.962], [6.528, 4.285, 19.099], [2.657, 0.837, 15.558], [8.65, 3.495, 20.428], [8.45, 2.177, 23.925], [4.952, 6.055, 22.452], [0.316, 10.376, 14.156], [3.203, 8.718, 23.546], [6.712, 7.47, 21.967], [3.205, 7.464, 21.963], [3.204, 10.188, 22.155], [4.946, 4.616, 23.983], [3.004, 0.884, 18.198], [8.479, 0.897, 20.238], [1.451, 7.422, 23.911], [0.234, 6.584, 17.995], [8.536, 0.101, 18.303], [6.154, 0.404, 15.448], [8.462, 7.426, 23.924], [6.701, 4.943, 22.17], [10.389, 1.037, 18.306], [8.45, 0.811, 22.447], [1.451, 6.05, 22.445], [4.936, 5.122, 18.365], [4.945, 2.173, 23.929], [1.467, 0.991, 20.318], [4.957, 7.423, 23.922], [8.451, 4.62, 23.98], [10.201, 4.937, 22.159], [4.911, 6.226, 20.319], [6.707, 8.72, 23.552], [10.197, 3.466, 23.551], [1.453, 9.864, 23.966], [1.945, 9.599, 14.992], [4.807, 9.905, 18.281], [7.388, 2.369, 15.105], [3.927, 6.046, 12.949], [4.78, 8.816, 20.084], [1.431, 8.744, 20.082], [6.334, 3.019, 13.396], [9.8, 9.054, 18.684], [7.883, 2.093, 18.053], [9.171, 1.168, 14.535], [7.88, 6.642, 16.893], [6.587, 9.523, 14.038], [0.902, 9.301, 16.654], [4.038, 6.838, 14.716], [5.312, 9.199, 16.351], [8.197, 3.406, 12.592], [2.836, 7.488, 11.933], [5.683, 7.0, 15.964], [9.696, 7.048, 16.271], [8.569, 3.726, 16.78], [5.589, 7.123, 18.072], [5.39, 4.659, 12.884], [3.078, 8.828, 18.185], [4.944, 1.995, 14.761]]}, "structure_after_r2SCAN": {"cell_angstrom": [10.5, 10.5, 29.0], "elements": "Si O Si O O O O O O Si O O O O Si Si O Si O Si O O O O Si O Si Si O O Si O O Si Si Si O O O Si O Si O O O Si Si Si Si O O O O O O O O O O O Si Si O O Si O O Si O O O O O O O Hf Hf O O Hf O O O Hf O O Hf O Hf O O Hf O Hf O O Hf Hf O O Hf O O Hf O O O O Hf Hf Hf O O O O O Hf O Hf O O O O O O O O Hf Hf O O O Hf Hf Hf O O O O O O Hf Hf O Po Zr O Zr O O Zr O O Po O O O O O O O Zr Po Po O O O O", "tags": "000101000011010100011110011110011111011001010010000110010001110111100011112121111121212121212111112212112121222211122122222112111221221212221222111111111111111111111111", "positions_angstrom": [[9.522, 5.212, 6.239], [1.116, 10.161, 7.449], [8.882, 2.516, 6.232], [1.684, 9.855, 11.51], [2.77, 6.05, 5.406], [7.01, 1.051, 12.713], [8.828, 3.955, 5.455], [6.67, 3.954, 8.805], [2.35, 8.626, 5.524], [1.227, 9.735, 5.86], [0.323, 7.75, 12.183], [9.316, 5.626, 12.273], [7.623, 1.512, 5.965], [4.444, 8.448, 9.733], [9.323, 7.994, 6.178], [3.342, 4.451, 8.996], [2.025, 3.406, 5.144], [4.542, 7.228, 8.689], [2.175, 1.933, 7.195], [2.756, 0.5, 11.084], [8.436, 1.127, 10.358], [0.166, 1.277, 8.978], [2.447, 1.993, 11.633], [5.944, 7.46, 7.871], [6.15, 8.318, 6.491], [10.144, 2.063, 15.63], [9.401, 7.118, 11.718], [10.214, 8.043, 9.227], [2.775, 0.61, 9.452], [8.635, 5.38, 7.606], [1.447, 2.0, 5.737], [6.488, 9.91, 10.652], [6.05, 2.104, 10.677], [6.841, 7.997, 13.028], [9.288, 4.123, 11.642], [1.871, 3.556, 11.508], [1.71, 0.561, 5.017], [4.245, 3.152, 9.224], [5.574, 7.794, 11.936], [3.375, 7.465, 5.975], [9.518, 6.581, 5.396], [7.03, 0.868, 11.126], [7.717, 8.217, 6.071], [4.228, 5.792, 9.393], [3.365, 7.484, 7.6], [2.111, 4.739, 6.12], [1.613, 8.216, 11.299], [8.258, 4.146, 8.582], [6.875, 0.624, 7.131], [3.033, 4.495, 7.416], [9.944, 7.774, 7.685], [9.671, 4.704, 15.266], [0.274, 3.458, 11.764], [5.924, 9.937, 6.583], [8.842, 2.826, 7.83], [9.736, 9.496, 9.689], [4.935, 7.755, 5.519], [0.576, 4.932, 6.618], [10.242, 9.147, 5.49], [1.263, 7.889, 9.73], [9.247, 0.417, 9.142], [5.757, 2.69, 9.198], [5.98, 1.523, 8.123], [9.326, 7.019, 10.103], [5.122, 9.116, 11.023], [8.919, 4.216, 10.051], [8.259, 8.122, 12.256], [1.67, 0.915, 8.347], [10.326, 1.927, 5.86], [8.086, 10.448, 7.976], [2.086, 4.178, 9.979], [4.158, 10.314, 11.589], [5.73, 4.764, 16.047], [3.336, 5.578, 17.979], [1.708, 3.923, 23.615], [1.583, 9.478, 18.278], [8.713, 5.368, 22.084], [10.355, 3.321, 17.944], [8.351, -0.308, 15.714], [10.541, 6.806, 19.46], [2.612, 4.561, 12.518], [1.757, 2.863, 19.476], [6.956, 1.533, 21.609], [10.423, 1.841, 19.482], [1.701, 1.48, 23.552], [6.939, 6.721, 13.972], [3.456, 2.776, 23.191], [2.403, 3.3, 16.344], [6.958, 2.783, 23.195], [5.243, 0.647, 19.783], [5.211, 9.174, 23.611], [3.358, 1.584, 19.515], [10.454, 6.775, 21.594], [1.76, 4.252, 17.969], [8.638, 6.211, 19.808], [7.183, 8.965, 18.547], [3.73, 1.843, 16.262], [3.47, 6.997, 19.466], [6.961, 9.502, 21.798], [8.714, 9.18, 23.609], [7.259, 1.974, 19.551], [3.461, 4.247, 21.799], [5.512, 0.814, 16.967], [6.799, 7.154, 19.516], [10.457, 9.502, 21.788], [4.111, 2.918, 18.197], [3.456, 1.526, 21.603], [1.615, 5.525, 19.897], [5.211, 0.117, 22.089], [10.461, 8.029, 23.177], [1.708, 0.114, 22.076], [10.449, 1.529, 21.597], [6.771, 3.606, 18.588], [2.852, 0.447, 15.116], [8.845, 2.898, 20.103], [8.709, 1.487, 23.561], [5.211, 5.365, 22.088], [0.323, 9.995, 14.102], [3.462, 8.028, 23.181], [6.971, 6.781, 21.602], [3.464, 6.774, 21.599], [3.463, 9.498, 21.791], [5.205, 3.926, 23.619], [3.115, 0.477, 17.82], [8.764, 0.286, 19.892], [1.71, 6.732, 23.547], [0.401, 5.934, 17.548], [8.822, -0.5, 17.912], [6.315, 0.194, 15.238], [8.72, 6.737, 23.56], [6.96, 4.253, 21.806], [10.645, 0.45, 17.95], [8.708, 0.121, 22.083], [1.71, 5.36, 22.08], [5.23, 4.646, 17.977], [5.204, 1.483, 23.565], [1.731, 0.316, 19.975], [5.216, 6.733, 23.558], [8.71, 3.931, 23.616], [10.459, 4.247, 21.795], [5.22, 5.615, 19.957], [6.966, 8.03, 23.187], [10.456, 2.777, 23.187], [1.712, 9.174, 23.602], [2.084, 9.232, 14.613], [5.134, 9.553, 18.132], [7.555, 2.112, 15.014], [4.048, 5.966, 12.794], [5.102, 8.261, 19.873], [1.686, 8.063, 19.727], [6.4, 2.956, 13.408], [10.085, 8.46, 18.333], [8.172, 1.47, 17.778], [9.315, 0.908, 14.263], [8.105, 6.831, 16.535], [6.402, 9.332, 13.755], [1.329, 8.697, 16.343], [4.183, 6.726, 14.555], [5.648, 8.904, 16.204], [8.228, 3.333, 12.539], [2.896, 7.481, 11.886], [5.944, 6.784, 15.736], [9.908, 6.576, 15.833], [8.75, 3.268, 16.637], [5.879, 6.647, 17.811], [5.425, 4.514, 12.721], [3.441, 8.461, 18.005], [5.063, 1.836, 14.6]]}, "run_times": ["melt and quench of 2 cells with the learned potential PET-MAD, 64 runs (168 atoms): 2,238 to 5,325 s each on 4 vCPUs (AMD EPYC, Intel Xeon).", "r²SCAN relaxation, 127 runs (168 atoms): 553 to 5,381 s each on 16 vCPUs (AMD EPYC, Intel Xeon).", "HSE06 single point, 4 runs (168 atoms): 785 to 1,457 s each on 16 vCPUs (AMD EPYC, Intel Xeon)."]}